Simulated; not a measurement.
{"formula": "Nb5Fe6Al", "space_group": "Immm", "property": "Bader charges", "method": {"name": "r²SCAN, with Bader's analysis of the density", "program": "our DFT code", "known_error": "In our tests on over 100 crystals, our DFT code's and VASP's mean charges of an element differed by 0.01 e in the median, and by about 0.3 e at most, in perchlorates, where our DFT code's match a calculation with all the electrons."}, "notes": ["Sites are numbered by element in the order of the structure's list, and are given only where an element's atoms differ by 0.05 e or more.", "A Bader charge is not an oxidation state: in a salt it's usually smaller, and in an alloy it also counts how the atoms share the space.", "Our own script averages the atoms' charges, and gives any maximum of the density on a bond between two like atoms of a non-metal or metalloid to those atoms.", "Electrons between the atoms, as in an electride, count as an atom's unless the density has a maximum there.", "The remaining notes are on the crystal's structure and ground state.", "r²SCAN puts the magnetic metals Cr, Fe and Co too low in energy beside many of their compounds, so one that has been made can seem unstable, most of all where that element is among its competing phases.", "r²SCAN can give a metal moments that are too large, or that the real one lacks, and can choose the wrong order."], "structure": {"cell": {"a": 4.335, "b": 5.961, "c": 13.135}, "sites": [["Nb", "2a", 0, 0, 0], ["Nb", "4i", 0, 0, 0.3397], ["Nb", "4j", 0.5, 0, 0.1688], ["Fe", "4h", 0, 0.252, 0.5], ["Fe", "8l", 0, 0.2501, 0.166], ["Al", "2d", 0.5, 0, 0.5]], "relaxed_in": "r²SCAN", "starting_structure": "a guess, made by putting other elements into a known structure and scaling its cell"}, "values": {"mean_charges_e": {"Nb": 0.78, "Fe": -0.84, "Al": 1.14}, "charges_of_unlike_sites_e": {"Nb1": 0.82, "Nb2": 0.76, "Nb3": 0.79, "Fe1": -0.93, "Fe2": -0.8}, "mean_basin_volumes_Å3": {"Nb": 14.4, "Fe": 14.8, "Al": 9.2}}, "ground_state": {"method": "r²SCAN", "program": "our DFT code", "energy_above_hull_meV_per_atom": 102, "magnetic_order": "antiferromagnetic"}, "run_times": {"this_property": ["Our DFT code, r²SCAN single point with Bader charges (24 atoms, 270 k-points, spin-polarised): 98 s on 16 vCPUs (AMD EPYC)."]}}